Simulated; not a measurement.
{"formula": "SrSc2O4", "space_group": "Pnma", "property": "phonon spectrum", "method": {"name": "harmonic phonons by finite displacements in r²SCAN", "program": "Our DFT code for the forces and phonopy 4.13 for the interpolation, with our own scripts for the force constants and sums", "known_error": "In our tests of r²SCAN on insulators without moments, the highest optical frequency at Γ, without any longitudinal shift, was typically 1.3% from the measured one (91 crystals) and the entropy at 298 K 1.2% (62), with nine in ten within about 6 and 4%, but one soft polar mode was 30% too low."}, "notes": ["The force constants are from frozen waves at 12 distinct wavevectors, on a superlattice that is at least 12 Å across.", "The LO–TO splitting is from Born charges and ε∞ found by perturbation theory in our DFT code with r²SCAN.", "The optical frequencies at Γ are without the shift of the longitudinal modes.", "The sums over the modes are given whether or not the crystal survives to each temperature, and leave out anharmonicity and thermal expansion.", "An instability between the calculated wavevectors could be missed, as could a weak one to a uniform strain.", "The Debye temperature is that of a Debye spectrum with the same mean frequency, and can lie far from the usual one, which rests on the sound waves.", "The dispersion's lines are in the reciprocal axes of the conventional cell, and run from Γ up to the wave that doubles the primitive cell. A point with * is interpolated, which is least sure for the lowest branches, and can make a real mode imaginary. At ζ = 0 the longitudinal modes have their shift for that direction.", "Wavevectors q are in the reciprocal axes of the conventional cell.", "The remaining notes are on the crystal's structure and ground state.", "The gap in r²SCAN is typically 20 to 30% too narrow, by our tests."], "caution": "The crystal's structure or ground state is in some doubt; see the notes after the results.", "values": {"has_imaginary_modes": false, "highest_frequency_cm-1": 668, "optical_frequencies_at_gamma_cm-1": [91, 102, 104, 107, 111, 115, 118, 122, 136, 137, 141, 145, 148, 154, 156, 158, 176, 176, 184, 187, 196, 196, 201, 222, 237, 256, 256, 262, 273, 276, 280, 281, 292, 296, 298, 300, 304, 311, 312, 317, 324, 332, 340, 347, 348, 348, 353, 354, 360, 365, 366, 368, 370, 395, 395, 396, 396, 397, 398, 401, 410, 411, 414, 427, 436, 451, 458, 462, 485, 487, 545, 546, 556, 567, 596, 598, 605, 631, 637, 639, 645], "highest_longitudinal_frequency_at_gamma_cm-1": 668, "frequencies_at_zone_boundary_cm-1": {"q = (0, 0, 1/2)": [61, 61, 62, 62, 106, 106, 108, 108, 120, 120, 123, 123, 133, 133, 139, 139, 158, 158, 170, 170, 181, 181, 188, 188, 206, 206, 222, 222, 248, 248, 273, 273, 281, 281, 297, 297, 300, 300, 304, 304, 310, 310, 320, 320, 340, 340, 353, 353, 355, 355, 361, 361, 370, 370, 372, 372, 386, 386, 386, 386, 402, 402, 410, 410, 431, 431, 443, 443, 457, 457, 487, 487, 543, 543, 567, 567, 594, 594, 618, 618, 632, 632, 659, 659], "q = (1/2, 0, 0)": [69, 69, 72, 72, 99, 99, 115, 115, 120, 120, 121, 121, 137, 137, 139, 139, 158, 158, 161, 161, 180, 180, 187, 187, 210, 210, 230, 230, 254, 254, 267, 267, 275, 275, 284, 284, 295, 295, 303, 303, 307, 307, 323, 323, 331, 331, 347, 347, 353, 353, 366, 366, 368, 368, 395, 395, 396, 396, 397, 397, 402, 402, 411, 411, 423, 423, 439, 439, 462, 462, 486, 486, 539, 539, 549, 549, 605, 605, 622, 622, 635, 635, 645, 645], "q = (1/2, 0, 1/2)": [84, 84, 85, 85, 87, 87, 90, 90, 120, 120, 135, 135, 150, 150, 150, 150, 162, 162, 165, 165, 179, 179, 181, 181, 195, 195, 207, 207, 257, 257, 265, 265, 275, 275, 279, 279, 299, 299, 302, 302, 326, 326, 327, 327, 332, 332, 346, 346, 360, 360, 365, 365, 371, 371, 386, 386, 392, 392, 400, 400, 402, 402, 410, 410, 425, 425, 437, 437, 458, 458, 490, 490, 543, 543, 548, 548, 606, 606, 625, 625, 638, 638, 641, 641], "q = (0, 1/2, 1/2)": [117, 117, 122, 122, 135, 135, 135, 135, 191, 191, 194, 194, 215, 215, 218, 218, 226, 226, 230, 230, 244, 244, 247, 247, 250, 250, 268, 268, 270, 270, 288, 288, 294, 294, 299, 299, 334, 334, 335, 335, 347, 347, 356, 356, 363, 363, 363, 363, 374, 374, 376, 376, 382, 382, 399, 399, 405, 405, 412, 412, 422, 422, 440, 440, 447, 447, 454, 454, 466, 466, 471, 471, 481, 481, 485, 485, 556, 556, 560, 560, 568, 568, 583, 583], "q = (0, 1/2, 0)": [117, 117, 122, 122, 134, 134, 135, 135, 190, 190, 192, 192, 220, 220, 221, 221, 223, 223, 227, 227, 243, 243, 249, 249, 258, 258, 266, 266, 272, 272, 286, 286, 292, 292, 301, 301, 335, 335, 335, 335, 347, 347, 359, 359, 362, 362, 366, 366, 376, 376, 376, 376, 383, 383, 392, 392, 404, 404, 412, 412, 420, 420, 426, 426, 443, 443, 460, 460, 465, 465, 476, 476, 486, 486, 488, 488, 556, 556, 559, 559, 573, 573, 578, 578], "q = (1/2, 1/2, 1/2)": [120, 120, 120, 120, 133, 133, 133, 133, 195, 195, 195, 195, 217, 217, 217, 217, 230, 230, 230, 230, 241, 241, 241, 241, 262, 262, 262, 262, 277, 277, 277, 277, 298, 298, 298, 298, 339, 339, 339, 339, 349, 349, 349, 349, 363, 363, 363, 363, 370, 370, 370, 370, 395, 395, 395, 395, 406, 406, 406, 406, 428, 428, 428, 428, 448, 448, 448, 448, 472, 472, 472, 472, 483, 483, 483, 483, 557, 557, 557, 557, 577, 577, 577, 577], "q = (1/2, 1/2, 0)": [121, 121, 121, 121, 133, 133, 133, 133, 192, 192, 192, 192, 217, 217, 217, 217, 234, 234, 234, 234, 244, 244, 244, 244, 258, 258, 258, 258, 279, 279, 279, 279, 296, 296, 296, 296, 344, 344, 344, 344, 348, 348, 348, 348, 362, 362, 362, 362, 374, 374, 374, 374, 390, 390, 390, 390, 407, 407, 407, 407, 420, 420, 420, 420, 451, 451, 451, 451, 472, 472, 472, 472, 488, 488, 488, 488, 558, 558, 558, 558, 575, 575, 575, 575]}, "dispersion_cm-1": {"(ζ, 0, 0)": {"ζ = 0": [0, 0, 0, 91, 102, 104, 107, 111, 115, 118, 122, 136, 137, 143, 145, 148, 154, 156, 158, 176, 176, 184, 187, 196, 198, 201, 237, 242, 256, 256, 262, 273, 276, 280, 281, 292, 296, 298, 300, 311, 311, 312, 317, 324, 332, 340, 347, 348, 353, 354, 360, 365, 366, 368, 370, 376, 395, 395, 396, 397, 398, 401, 410, 411, 414, 427, 436, 449, 458, 462, 485, 487, 545, 546, 556, 567, 596, 598, 604, 631, 637, 638, 639, 650], "ζ = 1/4*": [36, 37, 63, 93, 96, 101, 102, 109, 117, 120, 121, 126, 137, 144, 145, 151, 156, 158, 160, 166, 177, 183, 185, 189, 206, 209, 228, 231, 256, 259, 267, 271, 275, 279, 280, 290, 293, 294, 299, 308, 309, 314, 320, 324, 328, 331, 347, 350, 351, 357, 363, 366, 368, 368, 383, 384, 395, 395, 396, 396, 403, 407, 410, 411, 411, 426, 435, 449, 458, 463, 486, 486, 542, 546, 549, 557, 600, 605, 608, 631, 635, 635, 641, 648], "ζ = 1/2": [69, 69, 72, 72, 99, 99, 115, 115, 120, 120, 121, 121, 137, 137, 139, 139, 158, 158, 161, 161, 180, 180, 187, 187, 210, 210, 230, 230, 254, 254, 267, 267, 275, 275, 284, 284, 295, 295, 303, 303, 307, 307, 323, 323, 331, 331, 347, 347, 353, 353, 366, 366, 368, 368, 395, 395, 396, 396, 397, 397, 402, 402, 411, 411, 423, 423, 439, 439, 462, 462, 486, 486, 539, 539, 549, 549, 605, 605, 622, 622, 635, 635, 645, 645]}, "(0, ζ, 0)": {"ζ = 0": [0, 0, 0, 91, 102, 104, 107, 111, 115, 118, 123, 136, 137, 141, 145, 148, 154, 156, 158, 176, 176, 184, 187, 196, 196, 201, 222, 237, 256, 256, 262, 273, 276, 280, 281, 296, 298, 300, 304, 311, 312, 317, 324, 332, 340, 347, 348, 348, 352, 354, 360, 365, 366, 368, 370, 393, 395, 396, 397, 397, 398, 401, 410, 411, 414, 427, 436, 451, 458, 462, 485, 487, 545, 547, 556, 567, 596, 598, 605, 631, 637, 639, 645, 650], "ζ = 1/4": [98, 99, 118, 120, 121, 130, 136, 141, 149, 154, 164, 167, 178, 192, 192, 194, 201, 204, 209, 218, 223, 224, 236, 238, 250, 262, 268, 268, 271, 275, 279, 280, 281, 290, 291, 295, 305, 306, 318, 320, 321, 333, 334, 340, 347, 350, 353, 360, 362, 365, 370, 374, 375, 377, 384, 387, 388, 391, 401, 406, 409, 410, 417, 424, 424, 428, 441, 445, 452, 459, 471, 488, 511, 516, 517, 519, 572, 585, 586, 596, 600, 610, 610, 629], "ζ = 1/2": [117, 117, 122, 122, 134, 134, 135, 135, 190, 190, 192, 192, 220, 220, 221, 221, 223, 223, 227, 227, 243, 243, 249, 249, 258, 258, 266, 266, 272, 272, 286, 286, 292, 292, 301, 301, 335, 335, 335, 335, 347, 347, 359, 359, 362, 362, 366, 366, 376, 376, 376, 376, 383, 383, 392, 392, 404, 404, 412, 412, 420, 420, 426, 426, 443, 443, 460, 460, 465, 465, 476, 476, 486, 486, 488, 488, 556, 556, 559, 559, 573, 573, 578, 578]}, "(0, 0, ζ)": {"ζ = 0": [0, 0, 0, 91, 102, 104, 107, 111, 115, 118, 122, 136, 137, 141, 145, 148, 154, 156, 158, 176, 177, 184, 187, 196, 201, 214, 222, 237, 256, 256, 266, 273, 277, 280, 281, 292, 296, 298, 300, 304, 311, 312, 317, 324, 340, 347, 348, 348, 353, 354, 355, 360, 365, 366, 368, 395, 395, 396, 397, 397, 398, 401, 404, 410, 411, 427, 435, 451, 458, 462, 485, 487, 545, 547, 553, 567, 596, 597, 605, 631, 635, 637, 645, 668], "ζ = 1/4*": [32, 32, 56, 82, 89, 104, 107, 113, 121, 122, 122, 132, 135, 136, 147, 148, 152, 158, 160, 176, 177, 183, 184, 188, 208, 210, 219, 232, 251, 251, 271, 273, 275, 285, 289, 293, 296, 300, 300, 308, 309, 315, 316, 323, 343, 344, 348, 352, 353, 354, 357, 364, 364, 365, 369, 383, 390, 390, 391, 396, 400, 400, 410, 411, 417, 434, 438, 448, 455, 462, 486, 487, 544, 544, 558, 569, 594, 596, 610, 627, 633, 634, 651, 666], "ζ = 1/2": [61, 61, 62, 62, 106, 106, 108, 108, 120, 120, 123, 123, 133, 133, 139, 139, 158, 158, 170, 170, 181, 181, 188, 188, 206, 206, 222, 222, 248, 248, 273, 273, 281, 281, 297, 297, 300, 300, 304, 304, 310, 310, 320, 320, 340, 340, 353, 353, 355, 355, 361, 361, 370, 370, 372, 372, 386, 386, 386, 386, 402, 402, 410, 410, 431, 431, 443, 443, 457, 457, 487, 487, 543, 543, 567, 567, 594, 594, 618, 618, 632, 632, 659, 659]}}, "density_of_states": {"bin_width_cm-1": 40, "percent_of_modes": [0, 1, 5, 8, 7, 8, 9, 8, 11, 13, 9, 5, 4, 3, 5, 4, 1]}, "mean_frequency_cm-1": 333, "mean_frequency_by_element_cm-1": {"Sr": 159, "Sc": 281, "O": 402}, "debye_temperature_of_the_mean_frequency_K": 639, "widest_gap_cm-1": 0, "zero_point_energy_meV_per_atom": 61.9, "vibrational_free_energy_meV_per_atom": {"50 K": 62, "100 K": 61, "200 K": 53, "298 K": 38, "600 K": -47, "1000 K": -215}, "vibrational_entropy_J_per_K_mol_atoms": {"50 K": 0.7, "100 K": 3.5, "200 K": 11.4, "298 K": 18.6, "600 K": 34.0, "1000 K": 46.2}, "isochoric_heat_capacity_J_per_K_mol_atoms": {"50 K": 1.9, "100 K": 7.2, "200 K": 15.8, "298 K": 19.9, "600 K": 23.5, "1000 K": 24.4}, "isochoric_specific_heat_at_298_K_J_per_g_K": 0.575, "mean_on_site_force_constant_N_per_m": {"Sr": 152, "Sc": 244, "O": 165}, "rms_displacement_along_one_axis_at_298_K_Å": {"Sr": 0.069, "Sc": 0.063, "O": 0.072}, "rms_displacement_along_one_axis_at_0_K_Å": {"Sr": 0.037, "Sc": 0.04, "O": 0.054}, "rms_displacement_by_axis_at_298_K_Å": {"Sr": {"a": 0.069, "b": 0.065, "c": 0.074}, "Sc": {"a": 0.065, "b": 0.061, "c": 0.062}, "O": {"a": 0.073, "b": 0.069, "c": 0.073}}}, "structure": {"cell": {"a": 9.696, "b": 3.186, "c": 11.295}, "sites": [["Sr", "4c", 0.2447, 0.25, 0.1537], ["Sc", "4c", 0.0697, 0.25, 0.39], ["Sc", "4c", 0.0787, 0.25, 0.8939], ["O", "4c", 0.0745, 0.25, 0.5737], ["O", "4c", 0.2925, 0.25, 0.8403], ["O", "4c", 0.3835, 0.25, 0.5205], ["O", "4c", 0.4782, 0.25, 0.2834]], "relaxed_in": "r²SCAN", "starting_structure": "a calculated one from the Alexandria database"}, "ground_state": {"method": "r²SCAN", "program": "our DFT code", "energy_above_hull_meV_per_atom": 0, "magnetic_order": "none"}, "notes_on_the_results": {"notes": ["The zone's boundary is listed only where a wave doubles the cell. The softest mode there has 47% of its kinetic energy on Sr, 33% on Sc and 20% on O, and moves the atoms mostly along b. Sr moves furthest.", "The spectrum has no gap wider than 6 cm⁻¹.", "The remaining notes are on the crystal's structure and ground state.", "Only estimates put some other structures of this formula higher, so one may still be lower. They rest partly on a stored DFT result in ABINIT's r²SCAN, shifted by a fit to the scale of our DFT code's r²SCAN, and partly on a structure that a learned potential relaxed, and DFT didn't."]}, "run_times": {"this_property": ["Our DFT code, r²SCAN single point (28 atoms, 32 k-points): 43 s on 4 vCPUs (AMD EPYC).", "Our DFT code, r²SCAN single point, 158 runs: from 10 s (28 atoms, 32 k-points) to 71 s (112 atoms, 8 k-points) on 16 vCPUs, summing to 81 min.", "Our DFT code, r²SCAN DFPT permittivity and Born charges with their ground state (28 atoms, 24 k-points, further k-points of its own for the field's response): 25 s on 16 vCPUs (AMD EPYC).", "phonopy, phonon spectrum and thermal properties from given force constants (28 atoms): 6 s on 4 vCPUs (AMD EPYC).", "phonopy, phonon density of states from given force constants (28 atoms): 2 s on 4 vCPUs (AMD EPYC).", "phonopy, phonon dispersion from given force constants (28 atoms): 2 s on 4 vCPUs (AMD EPYC).", "Together these used 22 vCPU-hours."]}}